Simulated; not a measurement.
{"formula": "CaIrZn4", "space_group": "Pmma", "property": "Bader charges", "method": {"name": "r²SCAN, with Bader's analysis of the density", "program": "our DFT code", "known_error": "In our tests on over 100 crystals, our DFT code's and VASP's mean charges of an element differed by 0.01 e in the median, and by about 0.3 e at most, in perchlorates, where our DFT code's match a calculation with all the electrons."}, "notes": ["Sites are numbered by element in the order of the structure's list, and are given only where an element's atoms differ by 0.05 e or more.", "A Bader charge is not an oxidation state: in a salt it's usually smaller, and in an alloy it also counts how the atoms share the space.", "Our own script averages the atoms' charges, and gives any maximum of the density on a bond between two like atoms of a non-metal or metalloid to those atoms.", "Electrons between the atoms, as in an electride, count as an atom's unless the density has a maximum there.", "The values leave out spin–orbit coupling."], "structure": {"cell": {"a": 7.757, "b": 4.043, "c": 6.934}, "sites": [["Ca", "2e", 0.25, 0, 0.378], ["Ir", "2e", 0.25, 0, 0.7909], ["Zn", "2a", 0, 0, 0], ["Zn", "2f", 0.25, 0.5, 0.0304], ["Zn", "4j", 0.0667, 0.5, 0.6822]], "relaxed_in": "r²SCAN", "starting_structure": "a calculated one from the Alexandria database"}, "values": {"mean_charges_e": {"Ca": 1.37, "Ir": -1.37, "Zn": 0.0}, "charges_of_unlike_sites_e": {"Zn1": 0.2, "Zn2": -0.06, "Zn3": -0.07}, "mean_basin_volumes_Å3": {"Ca": 14.2, "Ir": 23.4, "Zn": 17.8}}, "ground_state": {"method": "r²SCAN", "program": "our DFT code", "energy_above_hull_meV_per_atom": 73, "magnetic_order": "none"}, "run_times": {"this_property": ["Our DFT code, r²SCAN single point with Bader charges (12 atoms, 420 k-points): 21 s on 16 vCPUs (AMD EPYC)."]}}